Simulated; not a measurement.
{"material": "amorphous SiO₂/largely crystalline HfO₂ with an oxide layer of 50% Mg and 50% W, at 3.6×10¹⁴ cations/cm²", "family": "thinner and thicker dipole layers between amorphous silica and largely crystalline hafnia", "design": {"dopant": "Mg", "codopant": "W", "share": 50, "cations": 4}, "added_cations_1e14_per_cm2": {"Mg": 1.81, "W": 1.81}, "method": "Learned potentials made this structure. NEP89 quenched the two films, and PET-MAD relaxed them, and then, with every mass set to 25 u, melted the middle of the stack at 5000 K, held it at 3200 K for 4.5 ps, cooled it to 1400 K in 9 ps and then to 100 K, and relaxed it. r²SCAN at 500 eV (PAW, Γ point, dipole correction) then relaxed it for up to 12 steps, towards 0.12 eV/Å. Atoms tagged 0 stayed where the potentials put them, and those tagged 2 moved as one body. The undoped stacks' and crystalline oxides' values were calculated beforehand in the DFT code, with the same PAW files. A threshold shift is the vacuum step of a blank, which is the same stack with a layer of HfO₂, less this stack's. The blank's layer has as many cations as this one. What HSE06 adds to the blank is taken from a blank with eight. No cell was tested for whether bonds still join the silica to the hafnia.", "check_against_measurements": "At this dose the method failed its check. With La, Al and Y, mean shifts from the blank were 0.165 V off, where predicting no shift gives 0.166, though the three came out in the measured order. From the stack with no layer, which wasn't the check's zero, they were 0.05 V off. The measured values were interpolated or scaled from other doses, and the other elements and quantities are unchecked at this one. Measured with Mg alone, in other stacks: −0.2 V (Ritzenthaler et al., ICICDT 2015) and −0.5 V (Sato et al., VLSI Symposium 2008), both at unknown doses. No measured shift was compared for W.", "limits": "There is no silicon channel, gate metal or fixed charge, and the layer was put at the interface by hand. The potentials have no explicit long-range electrostatics. PET-MAD's energies favour large dipoles more than r²SCAN's do, so it probably exaggerates differences between layers. The slab's free faces can set its gap. The melt's height is fixed by an assumed volume for each oxide, which the added thickness mostly repeats.", "note": "This is one small glass. Its step scatters from glass to glass by 0.6 to 1.2 V, depending on the layer, so only the mean of many is a prediction. A state's shares are as the DFT code divides it among the atoms, and another division would give other shares.", "zero_of_the_shifts": "The blank only adds HfO₂ to HfO₂, which should shift nothing, yet its vacuum step lies 0.21 ± 0.05 V from that of the stack with no layer, for an unknown cause. So the zero of these shifts is unsure by about that much, and those from the blank were mostly more negative than the measured ones.", "threshold_shift_of_all_cells_V": {"mean": -0.209, "standard_error": 0.069, "cells": 128, "mean_from_the_stack_with_no_layer": 0.004}, "r2SCAN": {"vacuum_step_hafnia_less_silica_eV": -1.909, "slab_gap_eV": 3.12, "highest_filled_state_shares": {"Si": 0.04, "O": 0.94, "Hf": 0.0, "Mg": 0.01, "W": 0.0}, "lowest_empty_state_shares": {"Si": 0.0, "O": 0.39, "Hf": 0.08, "Mg": 0.0, "W": 0.53}, "threshold_shift_V": 0.102, "largest_force_left_eV_per_angstrom": 0.051, "dopants": {"Mg": {"effective_coordination_number": 4.45, "oxygen_bond_angstrom": 2.073, "share_of_its_oxygens_on_Si": 0.4, "share_of_its_oxygens_on_Hf": 0.6}, "W": {"effective_coordination_number": 4.43, "oxygen_bond_angstrom": 1.819, "share_of_its_oxygens_on_Si": 0.11, "share_of_its_oxygens_on_Hf": 0.78}}, "Si_O_Si_bridges": 45, "oxygens_on_one_Si": 6, "O_O_bonds": 0}, "structure_from_the_learned_potentials": {"cell_angstrom": [10.5, 10.5, 28.0], "elements": "Si O O Si O O Si O O O O O O O O O O O Si Si O Si O O O O Si Si O O Si O O Si Si O Si O Si Si O O O O Si Si O O O O O O O Si Si O O O Si Si Si O O Si O O O Si O O O Si O Hf Hf O Hf O O O Hf O O Hf O O O O O O Hf Hf Hf O O O O Hf O Hf Hf O O Hf Hf O O Hf O Hf Hf O Hf O Hf O Hf O O O O O Hf O O Hf O O O Hf O O O O O O O O O O O Hf O Hf O Mg O O O Mg O W O W O O", "tags": "110110010111001001101111011001000100010100000111100100100011011010001010111222122112212221121211222211121221122221121111221122121121211221221112111111111111", "positions_angstrom": [[4.218, 9.813, 11.555], [3.6, 6.843, 9.707], [6.627, 9.704, 5.461], [9.487, 1.883, 12.054], [10.371, 6.354, 12.212], [6.718, 4.893, 7.655], [4.509, 2.993, 8.368], [5.893, 2.908, 9.202], [7.6, 8.615, 7.753], [7.976, 3.822, 15.837], [5.213, 5.852, 11.432], [5.584, 10.461, 12.198], [5.556, 5.339, 5.318], [1.045, 4.351, 5.979], [4.205, 9.864, 9.939], [8.348, 3.036, 8.318], [1.243, 9.675, 5.592], [7.403, 4.729, 10.267], [1.055, 6.111, 11.22], [0.204, 8.68, 6.368], [4.194, 8.239, 11.931], [7.192, 10.27, 11.804], [2.862, 0.085, 12.04], [1.024, 7.295, 10.063], [4.457, 6.346, 7.437], [8.075, 1.12, 11.755], [3.876, 6.777, 11.295], [7.862, 9.688, 6.538], [9.864, 2.401, 6.281], [1.094, 4.671, 10.432], [4.021, 10.445, 8.478], [7.293, 3.114, 5.87], [2.915, 6.08, 5.345], [0.788, 3.16, 9.97], [3.371, 5.82, 8.5], [4.822, 3.277, 6.789], [7.117, 3.914, 8.899], [9.249, 8.496, 9.97], [1.555, 5.878, 6.234], [6.767, 6.03, 10.998], [3.652, 4.265, 8.918], [3.831, 10.454, 5.357], [1.917, 5.953, 7.815], [3.85, 1.557, 8.567], [6.113, 4.17, 6.316], [1.505, 0.58, 11.268], [6.956, 7.222, 9.928], [8.855, 5.569, 17.651], [0.599, 9.024, 16.98], [1.891, 1.73, 6.21], [5.171, 9.845, 7.496], [1.813, 2.001, 10.529], [8.015, 0.734, 7.026], [0.844, 2.901, 6.715], [7.005, 6.149, 13.996], [9.223, 9.119, 5.86], [2.683, 10.059, 7.642], [0.941, 3.118, 8.328], [0.323, 8.638, 9.557], [7.721, 8.543, 9.396], [2.395, 0.167, 6.155], [2.538, 6.185, 11.96], [7.097, 9.77, 10.248], [8.362, 2.306, 6.847], [1.036, 9.922, 10.237], [4.749, 7.971, 5.438], [0.517, 7.113, 5.977], [4.431, 6.442, 5.823], [8.612, 6.09, 14.638], [0.293, 8.938, 7.976], [9.877, 2.74, 10.71], [5.069, 9.499, 5.897], [6.452, 7.519, 14.596], [7.008, 1.879, 18.61], [5.784, 9.099, 18.465], [3.674, 9.114, 20.863], [4.792, 7.366, 21.152], [6.157, 0.363, 22.624], [10.237, 7.575, 19.02], [3.673, 5.619, 20.863], [4.79, 0.365, 21.149], [2.673, 10.158, 15.354], [7.445, 7.736, 18.434], [7.455, 9.108, 22.252], [3.674, 2.117, 20.861], [3.306, 9.631, 18.009], [8.925, 5.612, 20.863], [6.201, 2.109, 20.665], [8.6, 0.359, 22.674], [10.298, 3.838, 19.08], [0.594, 5.654, 18.49], [2.207, 9.113, 22.256], [3.84, 5.57, 18.063], [3.35, 3.866, 22.675], [5.812, 2.209, 17.082], [5.116, 0.54, 18.951], [8.599, 3.857, 22.673], [4.789, 3.867, 21.149], [8.604, 7.36, 22.68], [7.452, 2.108, 22.25], [0.302, 1.999, 18.396], [7.526, 3.738, 18.983], [6.123, 4.834, 14.221], [2.204, 2.115, 22.251], [1.698, 8.854, 18.716], [0.908, 3.865, 22.625], [8.926, 9.108, 20.863], [6.937, 5.564, 18.703], [7.548, 10.329, 18.611], [10.044, 7.36, 21.155], [10.04, 3.86, 21.15], [0.955, 9.104, 20.672], [7.455, 5.609, 22.252], [8.982, 1.799, 17.481], [7.003, 9.437, 15.026], [3.356, 7.367, 22.682], [8.966, 9.028, 18.081], [3.671, 4.872, 16.152], [2.046, 1.684, 17.48], [7.505, 6.366, 12.425], [6.203, 9.106, 20.668], [6.162, 7.36, 22.626], [4.025, 0.846, 16.961], [2.114, 4.461, 18.089], [6.158, 3.863, 22.624], [2.204, 5.615, 22.255], [10.402, 0.079, 19.013], [0.951, 2.109, 20.667], [7.402, 0.885, 14.87], [8.877, 2.06, 15.321], [6.202, 5.61, 20.667], [0.068, 0.812, 15.31], [0.952, 5.609, 20.67], [2.266, 6.981, 18.549], [0.048, 3.57, 15.963], [3.35, 0.366, 22.674], [8.924, 2.108, 20.86], [4.819, 4.216, 19.087], [0.913, 7.36, 22.63], [0.909, 0.365, 22.625], [5.554, 9.777, 16.507], [5.354, 3.852, 15.805], [4.94, 7.254, 18.982], [10.04, 0.359, 21.15], [7.835, 9.258, 12.939], [9.318, 7.725, 12.938], [3.85, 2.369, 15.606], [0.242, 0.817, 12.268], [0.415, 6.04, 16.404], [2.252, 3.436, 16.32], [5.883, 5.398, 17.079], [9.407, 5.079, 15.993], [8.539, 9.061, 16.149], [0.947, 9.779, 15.329], [9.331, 2.661, 13.45], [0.364, 8.732, 14.041]]}, "structure_after_r2SCAN": {"cell_angstrom": [10.5, 10.5, 28.0], "elements": "Si O O Si O O Si O O O O O O O O O O O Si Si O Si O O O O Si Si O O Si O O Si Si O Si O Si Si O O O O Si Si O O O O O O O Si Si O O O Si Si Si O O Si O O O Si O O O Si O Hf Hf O Hf O O O Hf O O Hf O O O O O O Hf Hf Hf O O O O Hf O Hf Hf O O Hf Hf O O Hf O Hf Hf O Hf O Hf O Hf O O O O O Hf O O Hf O O O Hf O O O O O O O O O O O Hf O Hf O Mg O O O Mg O W O W O O", "tags": "110110010111001001101111011001000100010100000111100100100011011010001010111222122112212221121211222211121221122221121111221122121121211221221112111111111111", "positions_angstrom": [[4.159, 9.802, 11.544], [3.524, 6.868, 9.697], [6.627, 9.704, 5.461], [9.425, 1.895, 11.944], [10.31, 6.259, 12.244], [6.718, 4.893, 7.655], [4.509, 2.993, 8.368], [5.89, 2.913, 9.205], [7.6, 8.615, 7.753], [7.753, 3.89, 15.548], [5.137, 5.83, 11.346], [5.532, 10.451, 12.184], [5.556, 5.339, 5.318], [1.045, 4.351, 5.979], [4.166, 9.854, 9.935], [8.348, 3.036, 8.318], [1.243, 9.675, 5.592], [7.39, 4.742, 10.258], [0.997, 6.076, 11.238], [0.204, 8.68, 6.368], [4.143, 8.231, 11.922], [7.13, 10.288, 11.71], [2.803, 0.069, 12.025], [0.928, 7.262, 10.084], [4.457, 6.346, 7.437], [8.028, 1.122, 11.614], [3.81, 6.776, 11.279], [7.862, 9.688, 6.538], [9.864, 2.401, 6.281], [1.098, 4.644, 10.447], [4.021, 10.445, 8.478], [7.293, 3.114, 5.87], [2.915, 6.08, 5.345], [0.788, 3.149, 9.95], [3.371, 5.82, 8.5], [4.822, 3.277, 6.789], [7.117, 3.914, 8.899], [9.179, 8.48, 9.972], [1.555, 5.878, 6.234], [6.681, 6.047, 10.9], [3.652, 4.265, 8.918], [3.831, 10.454, 5.357], [1.917, 5.953, 7.815], [3.85, 1.557, 8.567], [6.113, 4.17, 6.316], [1.453, 0.569, 11.248], [6.848, 7.213, 9.81], [8.639, 5.618, 17.391], [0.407, 9.052, 16.683], [1.891, 1.73, 6.21], [5.171, 9.845, 7.496], [1.796, 1.977, 10.509], [8.015, 0.734, 7.026], [0.844, 2.901, 6.715], [6.794, 6.274, 13.824], [9.223, 9.119, 5.86], [2.683, 10.059, 7.642], [0.941, 3.118, 8.328], [0.26, 8.615, 9.557], [7.66, 8.532, 9.37], [2.395, 0.167, 6.155], [2.483, 6.19, 11.968], [6.999, 9.765, 10.174], [8.362, 2.306, 6.847], [0.965, 9.895, 10.249], [4.749, 7.971, 5.438], [0.517, 7.113, 5.977], [4.431, 6.442, 5.823], [8.366, 6.254, 14.5], [0.293, 8.938, 7.976], [9.849, 2.725, 10.609], [5.069, 9.499, 5.897], [6.152, 7.619, 14.38], [6.775, 1.956, 18.326], [5.551, 9.168, 18.161], [3.432, 9.179, 20.552], [4.549, 7.431, 20.841], [5.914, 0.428, 22.313], [10.009, 7.636, 18.721], [3.43, 5.684, 20.552], [4.547, 0.43, 20.838], [2.472, 10.245, 15.079], [7.213, 7.803, 18.14], [7.213, 9.173, 21.942], [3.432, 2.182, 20.55], [3.084, 9.688, 17.712], [8.682, 5.677, 20.553], [5.958, 2.174, 20.355], [8.357, 0.424, 22.364], [10.079, 3.906, 18.785], [0.392, 5.717, 18.194], [1.964, 9.178, 21.946], [3.616, 5.638, 17.736], [3.108, 3.932, 22.365], [5.585, 2.28, 16.8], [4.875, 0.604, 18.663], [8.357, 3.922, 22.362], [4.546, 3.933, 20.838], [8.362, 7.426, 22.37], [7.209, 2.173, 21.939], [0.078, 2.09, 18.066], [7.282, 3.816, 18.706], [5.939, 4.934, 13.961], [1.961, 2.18, 21.941], [1.484, 8.918, 18.419], [0.665, 3.93, 22.314], [8.683, 9.173, 20.552], [6.699, 5.64, 18.398], [7.31, 10.396, 18.327], [9.801, 7.425, 20.844], [9.797, 3.925, 20.839], [0.712, 9.169, 20.361], [7.212, 5.674, 21.942], [8.708, 1.874, 17.236], [6.784, 9.518, 14.768], [3.113, 7.432, 22.372], [8.736, 9.098, 17.811], [3.457, 4.92, 15.835], [1.844, 1.76, 17.197], [7.402, 6.493, 12.291], [5.96, 9.172, 20.357], [5.92, 7.426, 22.315], [3.801, 0.917, 16.661], [1.897, 4.53, 17.772], [5.915, 3.928, 22.313], [1.961, 5.681, 21.944], [10.18, 0.157, 18.694], [0.708, 2.174, 20.357], [7.172, 0.968, 14.586], [8.64, 2.105, 15.108], [5.959, 5.676, 20.356], [-0.178, 0.851, 15.142], [0.71, 5.674, 20.359], [2.046, 7.05, 18.256], [-0.172, 3.597, 15.804], [3.107, 0.432, 22.363], [8.681, 2.173, 20.549], [4.572, 4.286, 18.773], [0.67, 7.425, 22.32], [0.666, 0.43, 22.314], [5.326, 9.869, 16.224], [5.139, 3.903, 15.496], [4.717, 7.31, 18.672], [9.797, 0.424, 20.839], [7.781, 9.271, 12.815], [9.202, 7.685, 12.813], [3.642, 2.416, 15.288], [0.188, 0.854, 12.236], [0.202, 6.102, 16.106], [2.04, 3.489, 15.994], [5.659, 5.456, 16.772], [9.194, 5.128, 15.749], [8.313, 9.143, 15.889], [0.754, 9.845, 15.062], [9.206, 2.733, 13.289], [0.209, 8.792, 13.766]]}, "run_times": ["melt and quench of 2 cells with the learned potential PET-MAD, 64 runs (156 atoms): 2,168 to 6,032 s each on 4 vCPUs (AMD EPYC, Intel Xeon).", "r²SCAN relaxation, 128 runs (156 atoms): 76 to 901 s each on 16 vCPUs (AMD EPYC, Intel Xeon).", "HSE06 single point, 4 runs (156 atoms): 387 to 695 s each on 16 vCPUs (AMD EPYC)."]}